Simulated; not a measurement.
{"formula": "Fe5Si3", "space_group": "Cmmm", "property": "magnetocrystalline anisotropy and orbital moments", "method": {"name": "r²SCAN with spin–orbit coupling, in the projected form, by second variation, summed by tetrahedra", "program": "dft", "known_error": "On 20 ferromagnetic metals in our tests, given their measured structures and orders, it had the measured easy direction for 16 and the anisotropy constant within a factor of two for 10, but another order can reverse its sign. r²SCAN has no unique form for spins that can tilt. On 60 random magnets with small cells, in the DFT code but with smearing, older PAW data and coarser k-meshes, the spin–orbit part in its multicollinear form, which we trust less, differed from the projected form's by a median of 21%, and had the other sign for 6. In the projected form, second variation came within 10% of self-consistent runs for 56 of the 58 of those that had both."}, "notes": ["In the calculated order, spins are parallel out to 3.87 Å, and opposed in all of the Fe3–Fe3 pairs at 3.90 Å and in none of the Fe1–Fe3 pairs at 4.53 Å. An element's sites are numbered as they come in the structure. The real crystal's pattern can be another.", "The anisotropy is for 0 K, and includes the dipolar energy. We haven't tested the orbital moments against measurements.", "The remaining notes are on the crystal's structure and ground state.", "r²SCAN puts the magnetic metals Cr, Fe and Co too low in energy beside many of their compounds, so one that has been made can seem unstable, most of all where that element is among its competing phases.", "r²SCAN can give a metal moments that are too large, or that the real one lacks, and can choose the wrong order."], "caution": "The crystal's structure or ground state is in some doubt; see the notes after the results.", "values": {"anisotropy_constant_MJ_per_m3": 0.067, "anisotropy_energy_meV_per_magnetic_atom": 0.012, "easy_axis": "c", "hard_axis": "b", "direction_is_clear_of_the_k_point_error": true, "orbital_moments_μB": {"spins along c": {"Fe1": 0.041, "Fe3": 0.005}, "spins along a": {"Fe1": 0.042, "Fe3": 0.011}}}, "structure": {"cell": {"a": 5.525, "b": 7.798, "c": 3.872}, "sites": [["Fe", "2a", 0, 0, 0], ["Fe", "4e", 0.25, 0.25, 0], ["Fe", "4h", 0.2584, 0, 0.5], ["Si", "2b", 0.5, 0, 0], ["Si", "4j", 0, 0.2431, 0.5]], "relaxed_in": "r²SCAN", "starting_structure": "a calculated one from the Alexandria database"}, "ground_state": {"method": "r²SCAN", "program": "dft", "energy_above_hull_meV_per_atom": 38, "magnetic_order": "antiferromagnetic"}, "notes_on_the_results": {"notes": ["Spin–orbit coupling is added to the collinear state by second variation. In r²SCAN the spin moments within atomic spheres are Fe1 ±2.86, Fe3 ±0.95 μB.", "The easiest direction is c. Spins along a cost 0.0115 meV per magnetic atom more, and along b, the hardest, 0.0351. The barrier between the first two is K = 0.067 MJ/m³, to within about 0.015 from the k-points and how they are summed.", "In meV per magnetic atom, the energy along a less that along c is made of −0.0046 from spin–orbit coupling in second variation with smearing, +0.0028 from removing the smearing and +0.0134 from the dipolar fields between the atoms (without a sample's shape). Half the change in each element's spin–orbit energy is Fe −0.0055, Si −0.0010. That splits what two elements cause together equally between them, and would add up to the first part if second order were exact. Here the shares add up to −0.0065, which is far from it, so they are at best a rough guide to which element causes the anisotropy.", "Orbital moments are means over a site's atoms, projected on orthogonalised (Löwdin) atomic orbitals, in second variation, and positive where parallel to the atom's spin.", "The dipolar part is summed over the spin density of the run without spin–orbit coupling. It leaves out each atom's field on itself, taking an atom to be all the points that lie nearest to it. With touching spheres as the atoms, it would be +0.0138 meV per magnetic atom, in place of +0.0134.", "In its projected form, r²SCAN sees the spin density only along the direction that is being tested, so a tilt of the spins away from that direction has no exchange field.", "The finest k-mesh has 2,048 points. The directions' energies are summed on it by tetrahedra, which have no smearing but converge more slowly with the k-mesh. The density, the spin and orbital moments and the elements' shares have a Gaussian smearing of 0.1 eV. The PAW data and the cutoff, of 561 eV, are the defaults of the DFT code.", "The remaining notes are on the crystal's structure and ground state.", "Another structure of this formula, a measured one (COD 9009219) in space group P6_3/mcm, lies 31 meV per atom below the crystal."]}, "run_times": {"this_property": ["r²SCAN single point (16 atoms, 256 k-points, spin-polarised): 44 s on 8 vCPUs (Intel Xeon).", "NumPy and SciPy, dipolar sum over the spin density: 10 s on 8 vCPUs (Intel Xeon).", "r²SCAN single point with force-theorem magnetic anisotropy, continued from the converged state (16 atoms, 256 k-points, 2,048-point k-mesh for the non-self-consistent bands, spin-polarised): 8.2 min on 8 vCPUs (Intel Xeon).", "Together these used 73 vCPU-minutes."]}}